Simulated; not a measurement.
{"formula": "KRa4F10", "space_group": "I4/m", "property": "relaxed structure and formation energy", "method": {"name": "r²SCAN", "program": "dft", "known_error": "On oxides and halides in our tests, it missed measured formation enthalpies by 0.07 eV per atom and volumes by 1% on average."}, "notes": ["A learned potential took the relaxation's first steps, and DFT finished it. No distortion of lower symmetry was looked for, except any that an order of spins or orbitals brings, so the crystal may be unstable against one.", "The values with spin–orbit coupling rest on a further run, with no atom moved and the spins started along c. All the others leave it out.", "The hull is built from a list of measured and predicted phases of these elements, in the same method. Most of those were relaxed by a learned potential and then loosely by DFT, which in a few left the potential's cell as it was.", "The states at the Fermi level are averaged over about 0.1 eV.", "A label such as F1 counts that element's sites, in the structure's order.", "The formation energy is relative to bcc K, bcc Ra and F₂ molecules.", "Our list of phases has no other structure of this formula, so none was compared.", "Nearly all the compounds of Ra from which the hull is built are copies of like elements' compounds, so a missing competing phase is likelier than usual.", "Radium has no stable isotope, so this crystal is radioactive.", "r²SCAN can give a metal moments that are too large, or that the real one lacks, and can choose the wrong order."], "caution": "Some of these results are doubtful; see the notes after them.", "structure": {"cell": {"a": 10.05, "c": 6.359}, "sites": [["K", "2a", 0, 0, 0], ["Ra", "8h", 0.2008, 0.3984, 0], ["F", "4d", 0, 0.5, 0.25], ["F", "16i", 0.0993, 0.2057, 0.2537]], "relaxed_in": "r²SCAN", "before_relaxation": {"source": "a guess, made by putting other elements into another crystal's structure, with its cell estimated from like compounds, by learned potentials and a fit to DFT's volumes", "space_group": "I4/m", "cell": {"a": 10.058, "c": 6.353}, "sites": [["K", "2a", 0, 0, 0], ["Ra", "8h", 0.2038, 0.3979, 0], ["F", "4d", 0, 0.5, 0.25], ["F", "16i", 0.1017, 0.2078, 0.257]]}}, "values": {"formation_energy_eV_per_atom": -3.615, "energy_above_hull_meV_per_atom": 52, "cohesive_energy_eV_per_atom": 4.65, "band_gap_eV": 0.0, "states_at_fermi_level_per_eV_per_atom": 1.12, "unenhanced_sommerfeld_coefficient_mJ_per_K2_per_mol_of_atoms": 2.64, "density_g_per_cm3": 5.86, "volume_Å3_per_atom": 21.41, "magnetic_order": "ferromagnetic", "kind_of_order_is_decided_in_this_method": false, "net_moment_μB_per_formula_unit": 1.0, "formation_energy_with_spin_orbit_eV_per_atom": -3.624, "band_gap_with_spin_orbit_eV": 0.0, "states_at_fermi_level_with_spin_orbit_per_eV_per_atom": 1.0, "dimensions_of_bonding": 3, "is_polar": false, "nearest_neighbours_Å": {"Ra–F": 2.72, "K–F": 2.81}, "neighbours": {"K": "8 F at 2.81 Å [KF₈ cube]", "Ra": "8 F (4 at 2.72, 2 at 2.75 and 2 at 2.76 Å) [RaF₈ cube]", "F1": "4 Ra at 2.76 Å", "F2": "3 Ra (2 at 2.72 and 1 at 2.75 Å) and 1 K at 2.81 Å"}, "lowest_mixture_of_other_formulas": [{"formula": "RaF2", "space_group": "Fm-3m", "share_of_atoms": 0.8, "formation_energy_eV_per_atom": -4.072}, {"formula": "KF2", "space_group": "I4/mmm", "share_of_atoms": 0.2, "formation_energy_eV_per_atom": -2.048, "structure_is_from": "our own calculations"}], "energy_above_that_mixture_meV_per_atom": 52}, "notes_on_the_results": {"notes": ["Through its 8 F, Ra shares edges with 9 Ra. That count leaves out K.", "The relaxed crystal is itself among the listed phases, one built by analogy with a form of KBa₄F₁₀.", "The magnetic order is undecided, since a rougher run with opposed spins, which are slight within the atomic spheres, ended near or below parallel spins and wasn't followed up.", "Its Fermi level lies less than 0.1 eV below a gap of about 6.8 eV, with 1 hole between them for every 15 atoms. The crystal's carriers and moments are those of holes in its anions' p bands. A functional without exact exchange spreads such holes too far, and so can a hybrid on the same symmetric structure. A real crystal would probably trap them, on single anions or in bonds between two, and not be a magnetic metal."]}, "run_times": {"relaxation_and_ground_state": ["The learned potential PET-MAD, first guess at the structure, which DFT may not use (15 atoms): 10 s on 4 vCPUs (Intel Xeon).", "r²SCAN single point, 6 runs (15 atoms): from 12 s (96 k-points, light settings) to 12 min (96 k-points, spin-polarised, light settings) on 4 vCPUs, summing to 17 min.", "r²SCAN single point, 6 runs: from 15 s (15 atoms, 320 k-points) to 98 s (15 atoms, 320 k-points, spin-polarised) on 16 vCPUs, summing to 4.1 min.", "r²SCAN relaxation, 2 runs (15 atoms, 160 k-points): 51 s (4 steps) and 3.4 min (spin-polarised, 7 steps) on 16 vCPUs (Intel Xeon).", "r²SCAN single point with band energies, 2 runs (15 atoms, 320 k-points, spin-polarised): 87 s (bands at 112 k-points) and 1.9 min (bands at 7 k-points) on 16 vCPUs (Intel Xeon).", "r²SCAN single point with density of states (15 atoms, 81 k-points, 648-point k-mesh for the density of states, spin-polarised): 61 s on 16 vCPUs (Intel Xeon).", "r²SCAN+SOC single point with density of states (15 atoms, 81 k-points, 648-point k-mesh for the density of states): 6.5 min on 16 vCPUs (Intel Xeon).", "Together these used 6.3 vCPU-hours."]}}